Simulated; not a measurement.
{"formula": "Ti4Mn2Si5", "space_group": "Ibam", "property": "relaxed structure and formation energy", "method": {"name": "r²SCAN", "program": "dft", "known_error": "On magnetic metals in our tests, it missed measured formation enthalpies by 0.08 eV per atom and volumes by 2% on average. Its competing phases and elements may have used any of our builds. Put on one zero, their energies agreed within 0.13 meV per atom in nine of ten, but about one magnetic run in fifty ended in another state."}, "notes": ["A learned potential took the relaxation's first steps, and DFT finished it. No distortion of lower symmetry was looked for, except any that an order of spins or orbitals brings, so the crystal may be unstable against one.", "The hull is built from a list of measured and predicted phases of these elements, in the same method. Most of those were relaxed by a learned potential and then loosely by DFT, which in a few left the potential's cell as it was.", "In our tests the cohesive energies of 22 transition metals missed by 0.4 eV per atom on average, and a compound carries its elements' errors in proportion.", "The states at the Fermi level are averaged over about 0.1 eV.", "A label such as Ti1 counts that element's sites, in the structure's order.", "The formation energy is relative to ω-Ti (lower in r²SCAN than its usual form), antiferromagnetic δ-Mn (lower in r²SCAN than its usual form) and diamond Si.", "Our list of phases has no other structure of this formula, so none was compared.", "r²SCAN can give a metal moments that are too large, or that the real one lacks, and can choose the wrong order."], "structure": {"cell": {"a": 7.705, "b": 15.984, "c": 4.924}, "sites": [["Ti", "8j", 0.1089, 0.1408, 0], ["Ti", "8j", 0.245, 0.4358, 0], ["Mn", "8g", 0, 0.3084, 0.25], ["Si", "4a", 0, 0, 0.25], ["Si", "8j", 0.0838, 0.5682, 0], ["Si", "8j", 0.204, 0.7827, 0]], "relaxed_in": "r²SCAN", "before_relaxation": {"source": "a calculated one from the Alexandria database", "space_group": "Ibam", "cell": {"a": 7.68, "b": 15.975, "c": 4.944}, "sites": [["Ti", "8j", 0.1083, 0.1418, 0], ["Ti", "8j", 0.2442, 0.4356, 0], ["Mn", "8g", 0, 0.3083, 0.25], ["Si", "4a", 0, 0, 0.25], ["Si", "8j", 0.085, 0.5694, 0], ["Si", "8j", 0.2038, 0.7823, 0]]}}, "values": {"formation_energy_eV_per_atom": -0.669, "energy_above_hull_meV_per_atom": 14, "cohesive_energy_eV_per_atom": 5.08, "band_gap_eV": 0.0, "states_at_fermi_level_per_eV_per_atom": 0.36, "unenhanced_sommerfeld_coefficient_mJ_per_K2_per_mol_of_atoms": 0.86, "density_g_per_cm3": 4.84, "volume_Å3_per_atom": 13.78, "magnetic_order": "antiferromagnetic", "kind_of_order_is_decided_in_this_method": true, "net_moment_μB_per_formula_unit": 0.0, "dimensions_of_bonding": 3, "is_polar": false, "nearest_neighbours_Å": {"Mn–Si": 2.41, "Ti–Si": 2.45, "Si–Si": 2.46}, "neighbours": {"Ti1": "7 Si at 2.64 to 2.85 Å, 5 Ti (2 at 2.97, 2 at 2.98 and 1 at 3.06 Å) and 2 Mn at 3.07 Å", "Ti2": "7 Si at 2.45 to 2.76 Å, 5 Ti (2 at 2.97, 1 at 3.06 and 2 at 3.21 Å) and 2 Mn at 3.04 Å", "Mn": "6 Si (2 at 2.41, 2 at 2.47 and 2 at 2.62 Å), 2 Mn at 2.46 Å and 4 Ti (2 at 3.04 and 2 at 3.07 Å)", "Si1": "2 Si at 2.46 Å and 8 Ti (4 at 2.54 and 4 at 2.70 Å)", "Si2": "2 Mn at 2.41 Å, 5 Ti at 2.45 to 2.76 Å and 3 Si (1 at 2.53 and 2 at 2.78 Å)", "Si3": "4 Mn (2 at 2.47 and 2 at 2.62 Å), 5 Ti at 2.48 to 2.85 Å and 2 Si at 2.77 Å"}, "lowest_mixture_of_other_formulas": [{"formula": "TiSi", "space_group": "Pnma", "share_of_atoms": 0.667, "formation_energy_eV_per_atom": -0.796, "structure_is_from": "the Materials Project"}, {"formula": "Mn5Si3", "space_group": "P6_3/mcm", "share_of_atoms": 0.242, "formation_energy_eV_per_atom": -0.378, "structure_is_from": "the Materials Project"}, {"formula": "TiMnSi", "space_group": "P-62m", "share_of_atoms": 0.091, "formation_energy_eV_per_atom": -0.667, "structure_is_by_analogy": true}], "energy_above_that_mixture_meV_per_atom": 14}, "notes_on_the_results": {"notes": ["The relaxed crystal is itself among the listed phases, one from Alexandria."]}, "run_times": {"relaxation_and_ground_state": ["The learned potential PET-OMat, first guess at the structure, which DFT may not use (22 atoms): 11 s on 4 vCPUs (AMD EPYC).", "r²SCAN single point (22 atoms, 45 k-points, spin-polarised): 25 s on 4 vCPUs (AMD EPYC).", "r²SCAN single point, 30 runs: from 10 s (22 atoms, 160 k-points, light settings) to 89 s (44 atoms, 120 k-points, spin-polarised, light settings) on 16 vCPUs (AMD EPYC), summing to 18 min.", "r²SCAN relaxation, 4 runs (spin-polarised): from 28 s (22 atoms, 135 k-points, 6 steps) to 65 s (44 atoms, 64 k-points, 5 steps) on 16 vCPUs (AMD EPYC), summing to 3.4 min.", "r²SCAN single point with band energies (44 atoms, 160 k-points, bands at 100 k-points, spin-polarised): 2.5 min on 16 vCPUs (AMD EPYC).", "Together these used 6.5 vCPU-hours."]}}